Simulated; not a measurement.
{"series": "Ions by the loss of MeCp from Pt(MeCp)Meₙ, in the gas", "what_changes": "the number of Me ligands, n", "about": "These values are gathered from the members' own records, and the series may have further members that aren't given here. A pair of members is compared in the methods that have both. The methods disagree on it if two put it in opposite orders, each by more than any stated margin, and it's otherwise too close to tell if one is within that margin. Signs are counted likewise. A percentage is null where the mean size is within the margin. Agreement between methods doesn't show that they're right.", "quantities": [{"quantity": "the threshold at 0 K of dissociative attachment, with the electron on what is lost, in eV", "methods_and_checks": ["A threshold is the least energy that an electron has to bring for the parts at rest, with no barrier or resonance calculated, and a negative one means that the step gives out energy. Single points in PySCF, in a triple-zeta basis with diffuse functions (quadruple zeta for CCSD(T)), on ωB97X-D3(BJ) structures, with a shared spin–orbit shift and, unless the value is vertical, zero-point energy. A member may never have been made. Each ion has the lowest form that any start reached. Other isomers weren't searched for, and may lie lower. Thresholds of attachment aren't checked against measurements."], "members": [{"member": "e⁻ + Pt(MeCp) → Pt + MeCp⁻", "note": "The singlet of Pt lies too close to its triplet to be sure of its spin.", "ωB97M-V": 0.73, "PBE0-D3(BJ)": 1.08, "r²SCAN-D4": 1.41, "B2GP-PLYP-D3(BJ)": 1.13, "CCSD(T)": 1.05}, {"member": "e⁻ + Pt(MeCp)Me → PtMe + MeCp⁻", "note": "The triplet of Pt(MeCp)Me lies too close to its singlet to be sure of its spin.", "ωB97M-V": 0.69, "PBE0-D3(BJ)": 0.86, "r²SCAN-D4": 1.08, "B2GP-PLYP-D3(BJ)": 1.07, "CCSD(T)": 1.0}, {"member": "e⁻ + Pt(MeCp)Me2 → PtMe2 + MeCp⁻", "ωB97M-V": 0.75, "PBE0-D3(BJ)": 0.74, "r²SCAN-D4": 0.72, "B2GP-PLYP-D3(BJ)": 0.75}, {"member": "e⁻ + Pt(MeCp)Me3 → PtMe3 + MeCp⁻", "ωB97M-V": 1.66, "PBE0-D3(BJ)": 1.6, "r²SCAN-D4": 1.48, "B2GP-PLYP-D3(BJ)": 1.86}], "agreement": {"margin": 0.05, "all methods": {"on_each_member's_sign": {"agree": 4, "disagree": 0}, "on_each_pair's_order": {"agree": 3, "disagree": 1, "too_close_to_tell": 2}}, "PBE0-D3(BJ) against ωB97M-V": {"on_each_member's_sign": {"agree": 4, "disagree": 0}, "on_each_pair's_order": {"agree": 3, "disagree": 1, "too_close_to_tell": 2}, "mean_difference": 0.113, "mean_absolute_difference_as_percent_of_the_mean_size": 15.4, "mean_absolute_difference_in_changes_between_members_as_percent_of_their_mean_size": 48.1}, "r²SCAN-D4 against ωB97M-V": {"on_each_member's_sign": {"agree": 4, "disagree": 0}, "on_each_pair's_order": {"agree": 3, "disagree": 1, "too_close_to_tell": 2}, "mean_difference": 0.215, "mean_absolute_difference_as_percent_of_the_mean_size": 33.4, "mean_absolute_difference_in_changes_between_members_as_percent_of_their_mean_size": 102.4}, "B2GP-PLYP-D3(BJ) against ωB97M-V": {"on_each_member's_sign": {"agree": 4, "disagree": 0}, "on_each_pair's_order": {"agree": 3, "disagree": 1, "too_close_to_tell": 2}, "mean_difference": 0.245, "mean_absolute_difference_as_percent_of_the_mean_size": 25.6, "mean_absolute_difference_in_changes_between_members_as_percent_of_their_mean_size": 47.1}, "CCSD(T) against ωB97M-V": {"on_each_member's_sign": {"agree": 2, "disagree": 0}, "on_each_pair's_order": {"agree": 0, "disagree": 0, "too_close_to_tell": 1}, "mean_difference": 0.315, "mean_absolute_difference_as_percent_of_the_mean_size": 44.4, "mean_absolute_difference_in_changes_between_members_as_percent_of_their_mean_size": null}}}, {"quantity": "the threshold at 0 K of dissociative ionisation, in eV", "methods_and_checks": ["A threshold is the least energy that an electron has to bring for the parts at rest, with no barrier or resonance calculated, and a negative one means that the step gives out energy. Single points in PySCF, in a triple-zeta basis with diffuse functions (quadruple zeta for CCSD(T)), on ωB97X-D3(BJ) structures, with a shared spin–orbit shift and, unless the value is vertical, zero-point energy. A member may never have been made. Each ion has the lowest form that any start reached. Other isomers weren't searched for, and may lie lower. The check that follows covers only the members that are marked as within it. On 16 measured thresholds of dissociative ionisation (of halomethanes, three hydrides and three carbonyls), ωB97M-V is off by a mean of 0.25 eV (2.1%), which passes the limit of 3% that was set beforehand, as do its trends."], "members": [{"member": "e⁻ + Pt(MeCp) → Pt⁺ + MeCp + 2 e⁻", "note": "ωB97M-V is 0.56 eV from CCSD(T) for this value, so the main value is unsure. CCSD(T) is unsure, since its triples move it by 0.61 eV for this value.", "ωB97M-V": 11.0, "PBE0-D3(BJ)": 11.61, "r²SCAN-D4": 12.09, "B2GP-PLYP-D3(BJ)": 11.71}, {"member": "e⁻ + Pt(MeCp)Me → PtMe⁺ + MeCp + 2 e⁻", "note": "ωB97M-V is 0.46 eV from CCSD(T) for this value, so the main value is unsure. The triplet of Pt(MeCp)Me lies too close to its singlet to be sure of its spin. Its own record has more doubts."}, {"member": "e⁻ + Pt(MeCp)Me2 → PtMe2⁺ + MeCp + 2 e⁻", "ωB97M-V": 10.64, "PBE0-D3(BJ)": 10.59, "r²SCAN-D4": 10.57, "B2GP-PLYP-D3(BJ)": 10.83}, {"member": "e⁻ + Pt(MeCp)Me3 → PtMe3⁺ + MeCp + 2 e⁻", "ωB97M-V": 9.84, "PBE0-D3(BJ)": 9.65, "r²SCAN-D4": 9.49, "B2GP-PLYP-D3(BJ)": 9.92}]}, {"quantity": "the threshold at 0 K of dissociative attachment, with the electron on what remains, in eV", "methods_and_checks": ["A threshold is the least energy that an electron has to bring for the parts at rest, with no barrier or resonance calculated, and a negative one means that the step gives out energy. Single points in PySCF, in a triple-zeta basis with diffuse functions (quadruple zeta for CCSD(T)), on ωB97X-D3(BJ) structures, with a shared spin–orbit shift and, unless the value is vertical, zero-point energy. A member may never have been made. Each ion has the lowest form that any start reached. Other isomers weren't searched for, and may lie lower. Thresholds of attachment aren't checked against measurements."], "members": [{"member": "e⁻ + Pt(MeCp) → Pt⁻ + MeCp", "ωB97M-V": 0.6, "PBE0-D3(BJ)": 0.73, "r²SCAN-D4": 0.83, "B2GP-PLYP-D3(BJ)": 0.81, "CCSD(T)": 0.58}, {"member": "e⁻ + Pt(MeCp)Me → PtMe⁻ + MeCp", "note": "The triplet of Pt(MeCp)Me lies too close to its singlet to be sure of its spin.", "ωB97M-V": 1.09, "PBE0-D3(BJ)": 1.02, "r²SCAN-D4": 0.96, "B2GP-PLYP-D3(BJ)": 1.15, "CCSD(T)": 1.0}, {"member": "e⁻ + Pt(MeCp)Me2 → PtMe2⁻ + MeCp", "ωB97M-V": 1.4, "PBE0-D3(BJ)": 1.42, "r²SCAN-D4": 1.37, "B2GP-PLYP-D3(BJ)": 1.62}, {"member": "e⁻ + Pt(MeCp)Me3 → PtMe3⁻ + MeCp", "ωB97M-V": 1.26, "PBE0-D3(BJ)": 1.29, "r²SCAN-D4": 1.23, "B2GP-PLYP-D3(BJ)": 1.54}], "agreement": {"margin": 0.05, "all methods": {"on_each_member's_sign": {"agree": 4, "disagree": 0}, "on_each_pair's_order": {"agree": 6, "disagree": 0}}, "PBE0-D3(BJ) against ωB97M-V": {"on_each_member's_sign": {"agree": 4, "disagree": 0}, "on_each_pair's_order": {"agree": 6, "disagree": 0}, "mean_difference": 0.0275, "mean_absolute_difference_as_percent_of_the_mean_size": 5.7, "mean_absolute_difference_in_changes_between_members_as_percent_of_their_mean_size": 23.7}, "r²SCAN-D4 against ωB97M-V": {"on_each_member's_sign": {"agree": 4, "disagree": 0}, "on_each_pair's_order": {"agree": 6, "disagree": 0}, "mean_difference": 0.01, "mean_absolute_difference_as_percent_of_the_mean_size": 9.7, "mean_absolute_difference_in_changes_between_members_as_percent_of_their_mean_size": 42.0}, "B2GP-PLYP-D3(BJ) against ωB97M-V": {"on_each_member's_sign": {"agree": 4, "disagree": 0}, "on_each_pair's_order": {"agree": 6, "disagree": 0}, "mean_difference": 0.193, "mean_absolute_difference_as_percent_of_the_mean_size": 17.7, "mean_absolute_difference_in_changes_between_members_as_percent_of_their_mean_size": 26.1}, "CCSD(T) against ωB97M-V": {"on_each_member's_sign": {"agree": 2, "disagree": 0}, "on_each_pair's_order": {"agree": 1, "disagree": 0}, "mean_difference": -0.055, "mean_absolute_difference_as_percent_of_the_mean_size": 6.5, "mean_absolute_difference_in_changes_between_members_as_percent_of_their_mean_size": 14.3}}}]}